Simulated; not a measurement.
{"stack": "Si on Si₀.₇₅Ge₀.₂₅(001)", "model": "The clean cell has 240 atoms and is 12.3 × 12.3 Å in the plane. It repeats 16 Å of Si₀.₇₅Ge₀.₂₅ and 16 Å of Si, with no vacuum. The cell is a coherent (001) superlattice of 16 Å of Si₀.₇₅Ge₀.₂₅ and 16 Å of Si, with Si₀.₇₅Ge₀.₂₅'s r²SCAN lattice constant in the plane (a = 5.495 Å). The Si is stretched by 0.9%. The alloy is quasi-random, with nearly its mean composition in each plane, and its band edges are those of a small cell that was chosen to match larger random ones'. It was built from the ideal lattices, and r²SCAN relaxed its atoms and, with the alloy ordered, its period.", "method": "Plane-wave PAW DFT, with waves that fade out about a cutoff of 510 eV and end at 561, the one k-point (¼, ¼, ¼) and 0.01 eV of Gaussian smearing. The meta-GGA r²SCAN and the screened hybrid HSE06 each relaxed all the atoms, at a fixed lattice. A layer's band edges are calculated apart, in the same functional on a k-mesh, and lined up by the potential at its inner atoms. They are the bulk material's, and lack a thin layer's confinement, though a monolayer's are those of the lone sheet. A crystal's have r²SCAN's shift from spin–orbit coupling, which nothing else has, and a glass's lie in the tails of its bands. The edges of Si₀.₇₅Ge₀.₂₅ are its own crystal's, with the stack's lattice, over the whole zone and with r²SCAN's shift from spin–orbit coupling. The edges of Si are its own crystal's, with the stack's lattice, over the whole zone and with r²SCAN's shift from spin–orbit coupling.", "known_errors": "Against 7 measured valence offsets of heterojunctions, HSE06 was 0.12 eV off on average (23% of their size). That missed our marks, but beat predicting no change between like cases. G₀W₀'s edges aren't shown to be better than the hybrids'. It has no vertex terms or vibrations, its gap of Si is 1.41 eV, or 26% over the 1.12 measured at room temperature, and a start from r²SCAN made seven crystals' gaps 6 to 15% narrower.", "band_offsets": [{"at": "interface 1, the (001) interface of Si₀.₇₅Ge₀.₂₅ under Si", "from": "Si₀.₇₅Ge₀.₂₅", "into": "Si", "barrier for holes, eV": {"HSE06": 0.16, "HISS": 0.18, "TASK": 0.14, "r²SCAN": 0.14}, "barrier for electrons, eV": {"HSE06": -0.19, "HISS": -0.2, "TASK": -0.23, "r²SCAN": -0.2}}, {"at": "interface 2, the (001) interface of Si under Si₀.₇₅Ge₀.₂₅", "from": "Si₀.₇₅Ge₀.₂₅", "into": "Si", "barrier for holes, eV": {"HSE06": 0.16, "HISS": 0.18, "TASK": 0.13, "r²SCAN": 0.14}, "barrier for electrons, eV": {"HSE06": -0.19, "HISS": -0.19, "TASK": -0.22, "r²SCAN": -0.19}}], "layers": [{"material": "Si₀.₇₅Ge₀.₂₅", "heights_angstrom": [0.0, 16.5], "bulk_gap_eV": {"HSE06": 1.01, "HISS": 1.27, "TASK": 0.94, "r²SCAN": 0.67}, "the edges' shifts by G₀W₀ from HSE06, in the bulk crystal, eV": {"valence": -0.55, "conduction": -0.29}, "HSE06's slope of an electron's energy along z, eV/nm, by a fit that is drawn towards zero where the sites scatter": 0.0}, {"material": "Si", "heights_angstrom": [16.5, 32.7], "bulk_gap_eV": {"HSE06": 0.98, "HISS": 1.25, "TASK": 0.85, "r²SCAN": 0.61}, "the edges' shifts by G₀W₀ from HSE06, in the bulk crystal, eV": {"valence": -0.55, "conduction": -0.27}, "HSE06's slope of an electron's energy along z, eV/nm, by a fit that is drawn towards zero where the sites scatter": 0.0}], "this_cell's_own_gap_at_its_k_point_eV": {"HSE06": 1.37, "HISS": 1.64, "TASK": 1.3, "r²SCAN": 1.01}, "structure_in_HSE06": {"lattice_angstrom": [[12.287, 0.0, 0.0], [0.0, 12.287, 0.0], [0.0, 0.0, 32.699]], "symbols": ["Si", "Si", "Si", "Ge", "Ge", "Si", "Si", "Ge", "Si", "Si", "Ge", "Si", "Si", "Ge", "Si", "Si", "Si", "Si", "Si", "Si", "Si", "Ge", "Si", "Si", "Si", "Si", "Si", "Ge", "Si", "Si", "Ge", "Si", "Si", "Ge", "Si", "Si", "Ge", "Si", "Si", "Si", "Si", "Ge", "Si", "Si", "Ge", "Si", "Si", "Ge", "Si", "Si", "Si", "Si", "Ge", "Si", "Si", "Si", "Si", "Ge", "Si", "Si", "Si", "Si", "Si", "Si", "Ge", "Si", "Si", "Si", "Si", "Ge", "Si", "Ge", "Ge", "Si", "Si", "Si", "Si", "Ge", "Si", "Si", "Si", "Si", "Si", "Ge", "Si", "Ge", "Si", "Si", "Ge", "Si", "Si", "Si", "Ge", "Si", "Si", "Si", "Si", "Si", "Ge", "Si", "Si", "Si", "Si", "Si", "Ge", "Ge", "Si", "Si", "Si", "Si", "Ge", "Si", "Si", "Si", "Si", "Si", "Si", "Si", "Ge", "Ge", "Si", "Si", "Si", "Si", "Si", "Si", "Si", "Si", "Si", "Si", "Si", "Si", "Si", "Si", "Si", "Si", "Si", "Si", "Si", "Si", "Si", "Si", "Si", "Si", "Si", "Si", "Si", "Si", "Si", "Si", "Si", "Si", "Si", "Si", "Si", "Si", "Si", "Si", "Si", "Si", "Si", "Si", "Si", "Si", "Si", "Si", "Si", "Si", "Si", "Si", "Si", "Si", "Si", "Si", "Si", "Si", "Si", "Si", "Si", "Si", "Si", "Si", "Si", "Si", "Si", "Si", "Si", "Si", "Si", "Si", "Si", "Si", "Si", "Si", "Si", "Si", "Si", "Si", "Si", "Si", "Si", "Si", "Si", "Si", "Si", "Si", "Si", "Si", "Si", "Si", "Si", "Si", "Si", "Si", "Si", "Si", "Si", "Si", "Si", "Si", "Si", "Si", "Si", "Si", "Si", "Si", "Si", "Si", "Si", "Si", "Si", "Si", "Si", "Si", "Si", "Si", "Si", "Si", "Si", "Si"], "positions_angstrom": [[3.07, 3.06, 0.71], [5.52, 8.0, 0.7], [7.99, 12.89, 0.68], [10.44, 5.53, 0.71], [12.92, 10.4, 0.69], [4.31, -0.61, 0.71], [6.74, 4.33, 0.69], [9.2, 9.22, 0.71], [11.67, 1.87, 0.69], [14.13, 6.75, 0.71], [0.01, 0.03, 2.08], [2.43, 4.9, 2.05], [4.9, 9.83, 2.08], [7.38, 2.47, 2.07], [9.84, 7.38, 2.11], [3.69, 1.23, 2.07], [6.16, 6.17, 2.04], [8.55, 11.08, 2.08], [11.07, 3.67, 2.09], [13.53, 8.56, 2.1], [1.88, 0.62, 3.45], [4.29, 5.55, 3.42], [6.73, 10.45, 3.44], [9.25, 3.06, 3.46], [11.69, 7.97, 3.46], [5.52, 1.81, 3.44], [7.98, 6.77, 3.42], [10.4, 11.68, 3.48], [12.9, 4.32, 3.44], [15.36, 9.22, 3.45], [1.22, 2.46, 4.84], [3.64, 7.39, 4.81], [6.14, 12.29, 4.81], [8.61, 4.92, 4.83], [11.08, 9.8, 4.8], [2.49, -1.21, 4.8], [4.91, 3.66, 4.85], [7.36, 8.6, 4.76], [9.81, 1.26, 4.87], [12.29, 6.13, 4.83], [3.06, 3.08, 6.25], [5.53, 7.96, 6.17], [7.96, 12.94, 6.19], [10.48, 5.51, 6.22], [12.91, 10.46, 6.19], [4.3, -0.56, 6.16], [6.77, 4.29, 6.23], [9.22, 9.16, 6.17], [11.64, 1.84, 6.24], [14.13, 6.74, 6.19], [0.0, 0.03, 7.6], [2.45, 4.92, 7.58], [4.93, 9.88, 7.55], [7.37, 2.46, 7.58], [9.81, 7.31, 7.57], [3.69, 1.24, 7.58], [6.14, 6.11, 7.58], [8.62, 11.08, 7.57], [11.06, 3.68, 7.6], [13.51, 8.58, 7.54], [1.85, 0.64, 8.94], [4.3, 5.49, 8.94], [6.77, 10.45, 8.95], [9.21, 3.06, 8.94], [11.66, 7.99, 8.95], [5.53, 1.87, 8.93], [7.98, 6.71, 8.92], [10.47, 11.68, 8.97], [12.91, 4.31, 8.95], [15.32, 9.23, 8.95], [1.27, 2.48, 10.3], [3.69, 7.33, 10.35], [6.17, 12.32, 10.32], [8.56, 4.89, 10.29], [11.05, 9.85, 10.35], [2.4, -1.2, 10.31], [4.91, 3.68, 10.32], [7.38, 8.58, 10.31], [9.82, 1.22, 10.31], [12.31, 6.13, 10.32], [3.07, 3.08, 11.69], [5.55, 7.94, 11.73], [8.03, 12.92, 11.72], [10.41, 5.56, 11.66], [12.9, 10.44, 11.7], [4.26, -0.6, 11.69], [6.75, 4.3, 11.68], [9.22, 9.25, 11.71], [11.7, 1.81, 11.68], [14.11, 6.73, 11.72], [0.01, -0.04, 13.08], [2.47, 4.91, 13.07], [4.92, 9.8, 13.1], [7.39, 2.48, 13.05], [9.79, 7.41, 13.06], [3.64, 1.25, 13.07], [6.15, 6.12, 13.08], [8.61, 11.07, 13.07], [11.06, 3.69, 13.1], [13.54, 8.6, 13.04], [1.84, 0.58, 14.43], [4.3, 5.53, 14.44], [6.79, 10.45, 14.46], [9.18, 3.1, 14.45], [11.66, 8.02, 14.42], [5.53, 1.85, 14.44], [7.98, 6.76, 14.44], [10.45, 11.66, 14.43], [12.94, 4.3, 14.44], [15.33, 9.19, 14.46], [1.24, 2.44, 15.82], [3.69, 7.36, 15.81], [6.14, 12.26, 15.83], [8.59, 4.94, 15.81], [11.05, 9.86, 15.83], [2.45, -1.24, 15.8], [4.92, 3.72, 15.83], [7.38, 8.6, 15.81], [9.81, 1.23, 15.81], [12.31, 6.13, 15.83], [3.11, 3.08, 17.19], [5.53, 7.99, 17.16], [7.95, 12.89, 17.2], [10.42, 5.52, 17.19], [12.9, 10.45, 17.17], [4.29, -0.63, 17.16], [6.76, 4.32, 17.17], [9.21, 9.22, 17.17], [11.66, 1.85, 17.21], [14.17, 6.76, 17.2], [0.0, 0.0, 18.54], [2.47, 4.91, 18.55], [4.91, 9.83, 18.52], [7.36, 2.46, 18.53], [9.83, 7.37, 18.53], [3.7, 1.22, 18.53], [6.14, 6.15, 18.52], [8.59, 11.05, 18.54], [11.05, 3.69, 18.55], [13.52, 8.61, 18.53], [1.85, 0.62, 19.88], [4.31, 5.53, 19.89], [6.75, 10.44, 19.88], [9.21, 3.07, 19.89], [11.68, 7.99, 19.87], [5.53, 1.84, 19.88], [7.99, 6.76, 19.88], [10.44, 11.67, 19.88], [12.9, 4.3, 19.88], [15.36, 9.22, 19.88], [1.23, 2.46, 21.23], [3.69, 7.38, 21.23], [6.14, 12.29, 21.23], [8.6, 4.92, 21.23], [11.06, 9.83, 21.23], [2.46, -1.22, 21.23], [4.92, 3.69, 21.24], [7.37, 8.6, 21.24], [9.83, 1.22, 21.23], [12.29, 6.15, 21.23], [3.07, 3.08, 22.58], [5.53, 7.99, 22.59], [7.99, 12.9, 22.59], [10.44, 5.53, 22.58], [12.9, 10.45, 22.58], [4.3, -0.61, 22.58], [6.76, 4.3, 22.59], [9.21, 9.21, 22.58], [11.67, 1.84, 22.58], [14.13, 6.76, 22.58], [0.0, 0.0, 23.93], [2.46, 4.92, 23.93], [4.91, 9.83, 23.93], [7.37, 2.46, 23.93], [9.83, 7.37, 23.93], [3.68, 1.23, 23.93], [6.14, 6.14, 23.94], [8.6, 11.06, 23.94], [11.06, 3.69, 23.93], [13.51, 8.6, 23.93], [1.84, 0.62, 25.28], [4.3, 5.53, 25.28], [6.76, 10.44, 25.29], [9.22, 3.07, 25.28], [11.67, 7.99, 25.28], [5.53, 1.84, 25.28], [7.99, 6.76, 25.28], [10.44, 11.67, 25.29], [12.9, 4.3, 25.28], [15.36, 9.22, 25.28], [1.23, 2.46, 26.64], [3.68, 7.37, 26.63], [6.14, 12.29, 26.63], [8.6, 4.91, 26.64], [11.06, 9.83, 26.64], [2.46, -1.22, 26.63], [4.91, 3.69, 26.63], [7.37, 8.6, 26.63], [9.83, 1.23, 26.64], [12.28, 6.14, 26.64], [3.07, 3.07, 27.98], [5.53, 7.98, 27.98], [7.98, 12.9, 27.99], [10.44, 5.53, 27.98], [12.9, 10.45, 27.98], [4.3, -0.61, 27.99], [6.75, 4.3, 27.99], [9.21, 9.22, 27.99], [11.67, 1.85, 27.99], [14.13, 6.76, 27.98], [0.0, 0.0, 29.33], [2.46, 4.92, 29.33], [4.92, 9.83, 29.33], [7.37, 2.45, 29.34], [9.82, 7.37, 29.33], [3.69, 1.23, 29.34], [6.13, 6.14, 29.33], [8.6, 11.06, 29.34], [11.06, 3.69, 29.34], [13.52, 8.6, 29.33], [1.84, 0.62, 30.69], [4.29, 5.53, 30.69], [6.75, 10.45, 30.68], [9.21, 3.07, 30.69], [11.67, 7.98, 30.67], [5.52, 1.84, 30.7], [7.97, 6.76, 30.68], [10.45, 11.68, 30.68], [12.91, 4.31, 30.69], [15.37, 9.21, 30.68], [1.23, 2.46, 32.04], [3.68, 7.37, 32.05], [6.14, 12.28, 32.04], [8.57, 4.91, 32.02], [11.05, 9.83, 32.01], [2.5, -1.22, 32.03], [4.9, 3.69, 32.05], [7.34, 8.59, 32.03], [9.83, 1.23, 32.05], [12.31, 6.16, 32.03]]}, "run_times": ["r²SCAN relaxation (240 atoms): 57 s on 16 vCPUs (AMD EPYC).", "r²SCAN single point with a search for lower states in the DFT code (240 atoms): 108 s on 16 vCPUs (AMD EPYC).", "HSE06 relaxation (240 atoms): 16 s on one H200.", "HSE06 single point with a search for lower states in the DFT code (240 atoms): 34 s on one H200.", "HISS single point with a search for lower states in the DFT code (240 atoms): 56 s on one H200.", "TASK single point with a search for lower states in the DFT code (240 atoms): 107 s on 16 vCPUs (AMD EPYC)."]}